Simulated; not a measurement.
{"formula": "Ca2YSbO6", "space_group": "R-3", "property": "spin–orbit splittings at the band edges", "method": {"name": "r²SCAN with spin–orbit coupling", "program": "dft", "known_error": "In our tests on 11 semiconductors with no atom heavier than tellurium, r²SCAN's split-off energies were typically 5% under the measured ones (in Carrier and Wei, arXiv:cond-mat/0403409), while its gaps are usually too narrow, and its spin splittings have had only one test against measurement (Sakano et al., arXiv:1205.3005)."}, "notes": ["The bands, and so the gap, were made self-consistent with spin–orbit coupling, with no atom moved.", "The crystal has an inversion, which with time reversal keeps every level twofold, so no band's spins are split.", "Coordinates of k are in the reciprocal axes of the conventional cell.", "The remaining notes are on the crystal's structure and ground state.", "The gap in r²SCAN is typically 20 to 30% too narrow, by our tests."], "structure": {"cell": {"a": 5.765, "c": 13.951}, "sites": [["Ca", "6c", 0, 0, 0.2703], ["Y", "3a", 0, 0, 0], ["Sb", "3b", 0, 0, 0.5], ["O", "18f", 0.0331, 0.416, 0.2506]], "relaxed_in": "r²SCAN", "starting_structure": "a calculated one, made by putting other elements into a structure from the Materials Project or the Crystallography Open Database and relaxing it with the learned potential PET-OMat"}, "values": {"r²SCAN_gap_without_the_coupling_eV": 4.79, "r²SCAN_gap_with_the_coupling_eV": 4.79, "valence_top_at": "zone-boundary point k = (0.5, 0, 0.5)", "conduction_bottom_at": "Γ", "valence_spin_splitting_meV": 0, "valence_spin_splitting_coefficient_α_eV_Å": 0, "conduction_spin_splitting_meV": 0, "conduction_spin_splitting_coefficient_α_eV_Å": 0}, "ground_state": {"method": "r²SCAN", "program": "dft", "energy_above_hull_meV_per_atom": 26, "magnetic_order": "none"}, "notes_on_the_results": {"notes": ["Without the coupling, neither edge is a threefold level that lies clear of the other bands, so no split-off energy is given.", "The remaining notes are on the crystal's structure and ground state.", "The crystal lies 26 meV per atom above another structure of this formula, one from our own calculations in space group P2_1/c."]}, "run_times": {"this_property": ["r²SCAN+SOC single point with band energies (10 atoms, 4×4×4 k-mesh, with a search for the band edges over many further k-points): 10 s on 16 vCPUs (AMD EPYC)."]}}